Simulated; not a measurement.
{"material": "amorphous SiO₂/largely crystalline HfO₂ with an oxide layer of 50% B and 50% Mo", "family": "dipole layers between amorphous silica and largely crystalline hafnia", "design": {"dopant": "Mo", "codopant": "B", "share": 50}, "added_cations_1e14_per_cm2": {"B": 3.63, "Mo": 3.63}, "method": "Learned potentials made this structure. NEP89 quenched the two films, and PET-MAD relaxed them, and then, with every mass set to 25 u, melted the middle of the stack at 5000 K, held it at 3200 K for 4.5 ps, cooled it to 1400 K in 9 ps and then to 100 K, and relaxed it. r²SCAN at 500 eV (PAW, Γ point, dipole correction) then relaxed it for up to 12 steps, towards 0.12 eV/Å. Atoms tagged 0 stayed where the potentials put them, and those tagged 2 moved as one body. The undoped stacks' and crystalline oxides' values were calculated beforehand in the DFT code, with the same PAW files. A threshold shift is the vacuum step of a blank, which is the same stack with a layer of HfO₂, less this stack's.", "check_against_measurements": "This method missed its check: for six elements, differences between mean shifts were 0.32 V off, where 0.25 was allowed and predicting no change gives 0.44. That supports a large change's direction, and not its size. The other quantities are unchecked. No measured shift was compared for B. No measured shift was compared for Mo.", "limits": "There is no silicon channel, gate metal or fixed charge, and the layer was put at the interface by hand. The potentials have no explicit long-range electrostatics. PET-MAD's energies favour large dipoles more than r²SCAN's do, so it probably exaggerates differences between layers. The slab's free faces can set its gap. The melt's height is fixed by an assumed volume for each oxide, which the added thickness mostly repeats.", "note": "This is one small glass. Its step scatters from glass to glass by 0.6 to 1.2 V, depending on the layer, so only the mean of many is a prediction. A state's shares are as the DFT code divides it among the atoms, and another division would give other shares.", "zero_of_the_shifts": "The blank only adds HfO₂ to HfO₂, which should shift nothing, yet its vacuum step lies 0.26 ± 0.05 V from that of the stack with no layer, for an unknown cause. So the zero of these shifts is unsure by about that much, and those from the blank were mostly more negative than the measured ones. This layer's mean shift is negative from the blank and positive from the stack with no layer, so the calculation doesn't show which way it moves a threshold.", "threshold_shift_of_all_cells_V": {"mean": -0.224, "standard_error": 0.072, "cells": 122, "mean_from_the_stack_with_no_layer": 0.048}, "r2SCAN": {"vacuum_step_hafnia_less_silica_eV": -1.431, "slab_gap_eV": 2.907, "highest_filled_state_shares": {"O": 0.92, "Si": 0.0, "Hf": 0.07, "B": 0.0, "Mo": 0.0}, "lowest_empty_state_shares": {"O": 0.4, "Si": 0.0, "Hf": 0.01, "B": 0.01, "Mo": 0.57}, "threshold_shift_V": 0.683, "largest_force_left_eV_per_angstrom": 0.268, "dopants": {"B": {"effective_coordination_number": 2.97, "oxygen_bond_angstrom": 1.374, "share_of_its_oxygens_on_Si": 0.0, "share_of_its_oxygens_on_Hf": 0.55}, "Mo": {"effective_coordination_number": 3.88, "oxygen_bond_angstrom": 1.792, "share_of_its_oxygens_on_Si": 0.11, "share_of_its_oxygens_on_Hf": 0.39}}, "Si_O_Si_bridges": 47, "oxygens_on_one_Si": 2, "O_O_bonds": 0}, "structure_from_the_learned_potentials": {"cell_angstrom": [10.5, 10.5, 30.0], "elements": "O Si Si O Si Si O O O O O O O O Si Si O Si O O Si O Si O O O O O O O O O Si Si Si Si O Si O O O O O O O O O Si Si Si O O Si O Si Si Si O O Si O Si O O O O O O O O Si O O O O Hf O Hf Hf O O Hf O O Hf O O O O O O O O O Hf O O O O Hf Hf O Hf Hf Hf O O Hf O Hf O O Hf Hf Hf O Hf O Hf Hf O Hf O O O O O O O O O O O O Hf O O Hf O O Hf Hf O O O O O O B Mo O Mo O O B O Mo O O O O O O O B O B O Mo O", "tags": "00111101010010011110101010000111100000111001111110000100010111100000100121211221211121122222111212121221122221222221121211111112212111122221121211111111111111111111111111", "positions_angstrom": [[3.792, 8.636, 7.841], [7.759, 6.128, 6.108], [9.831, 1.169, 9.645], [5.502, 9.238, 12.466], [0.052, 8.703, 9.108], [2.137, 9.381, 11.17], [2.529, 9.743, 5.912], [4.003, 5.221, 10.029], [0.84, 8.974, 7.716], [9.614, 7.408, 9.06], [9.82, 1.981, 8.244], [0.315, 0.647, 6.224], [1.084, 8.503, 10.333], [5.934, 2.507, 5.818], [5.158, 8.145, 8.583], [5.709, 0.239, 11.884], [6.456, 6.471, 15.289], [3.188, 1.109, 9.249], [4.407, 1.168, 12.161], [5.305, 6.587, 8.2], [0.983, 1.364, 12.246], [7.894, 6.068, 7.719], [4.89, 5.181, 11.379], [7.062, 10.428, 5.772], [6.317, 2.578, 10.289], [6.581, 5.103, 5.66], [7.075, 1.338, 7.97], [5.059, 8.904, 5.535], [7.426, 7.683, 5.699], [5.065, 8.139, 10.176], [3.083, 8.349, 11.943], [6.06, 0.084, 10.283], [7.926, 5.01, 11.414], [0.003, 4.905, 6.247], [1.467, 10.311, 6.997], [2.9, 5.617, 6.041], [6.392, 8.9, 7.84], [5.436, 4.038, 6.126], [4.388, 3.856, 12.158], [4.827, 6.541, 12.284], [8.528, 1.47, 10.492], [0.161, 3.307, 6.094], [8.515, 2.015, 5.921], [8.076, 3.54, 12.074], [1.434, 10.31, 12.28], [0.501, 1.605, 10.694], [3.118, 2.42, 10.209], [7.474, 2.206, 11.416], [6.075, 1.341, 9.231], [7.073, 1.446, 6.352], [10.377, 5.223, 7.846], [4.625, 1.343, 8.55], [3.629, 8.592, 6.206], [8.886, 5.148, 10.119], [6.535, 8.962, 6.201], [9.963, 1.967, 6.624], [4.356, 5.309, 8.465], [2.169, 2.409, 12.588], [9.2, 5.596, 5.526], [3.563, 2.504, 11.782], [3.052, 10.286, 10.178], [4.642, 8.058, 11.733], [9.75, 10.08, 9.376], [1.372, 5.433, 5.573], [4.016, 4.548, 5.454], [2.956, 5.472, 7.667], [5.168, 4.098, 7.741], [2.117, 0.875, 8.071], [10.421, 1.546, 13.446], [3.246, 7.139, 5.634], [9.157, 5.873, 8.699], [6.931, 1.129, 12.505], [4.281, 7.471, 24.546], [6.708, 4.323, 18.775], [0.784, 10.285, 24.501], [5.878, 0.048, 20.444], [1.185, 4.608, 17.054], [0.783, 3.665, 23.011], [4.284, 8.917, 23.024], [0.422, 6.6, 20.699], [6.035, 5.08, 22.529], [2.178, 5.668, 20.475], [7.82, 6.513, 20.367], [6.101, 9.491, 18.46], [4.282, 3.664, 23.013], [7.6, 1.156, 20.37], [2.593, 2.481, 17.413], [6.035, 10.33, 22.539], [0.782, 5.03, 24.486], [7.781, 10.284, 24.5], [7.785, 5.032, 24.486], [2.533, 5.079, 22.53], [7.813, 3.927, 20.945], [5.389, 1.168, 18.607], [2.635, 10.343, 20.43], [7.78, 2.227, 24.542], [3.106, 4.128, 15.079], [7.78, 7.471, 24.544], [4.358, 9.108, 20.898], [6.032, 6.327, 24.116], [7.575, 7.973, 19.024], [4.281, 2.225, 24.544], [0.783, 8.918, 23.026], [0.856, 2.983, 18.634], [8.078, 2.75, 19.183], [2.534, 2.55, 22.728], [9.533, 7.804, 22.734], [7.783, 8.918, 23.025], [9.532, 10.33, 22.544], [6.012, 5.314, 20.408], [6.032, 7.804, 22.733], [2.532, 10.331, 22.541], [9.532, 6.325, 24.116], [9.531, 1.083, 24.125], [2.532, 6.326, 24.116], [0.76, 9.625, 20.859], [9.532, 5.282, 20.497], [0.783, 2.227, 24.54], [9.442, 10.457, 20.395], [6.032, 1.079, 24.123], [3.967, 5.987, 17.076], [5.944, 5.172, 17.103], [0.979, 9.915, 17.831], [2.096, 1.611, 19.656], [0.713, 3.985, 20.856], [1.807, 0.37, 15.507], [4.259, 1.172, 20.786], [9.532, 2.552, 22.73], [4.287, 10.283, 24.498], [9.337, 6.607, 15.387], [4.284, 5.03, 24.486], [2.156, 6.939, 18.923], [5.957, 6.775, 18.561], [9.902, 1.638, 19.436], [3.904, 7.501, 18.608], [9.533, 5.079, 22.528], [6.031, 2.551, 22.73], [7.781, 3.666, 23.011], [2.533, 7.805, 22.734], [4.653, 3.79, 20.76], [3.911, 2.607, 19.26], [2.532, 1.081, 24.124], [7.712, 9.167, 20.764], [0.783, 7.471, 24.545], [10.48, 7.968, 16.943], [8.198, 6.053, 12.64], [3.285, 9.521, 18.664], [4.21, 6.368, 20.34], [9.439, 7.152, 16.685], [10.002, 1.351, 15.287], [4.563, 10.454, 16.719], [2.652, 9.989, 16.747], [9.567, 4.133, 18.811], [7.79, 8.476, 14.014], [7.68, 2.827, 16.155], [7.075, 4.001, 15.924], [2.902, 4.296, 16.745], [4.674, 3.681, 17.535], [8.417, 6.92, 17.531], [0.088, 2.139, 16.743], [7.715, 2.158, 17.33], [2.542, 4.203, 19.159], [2.807, 8.386, 16.233], [9.518, 10.286, 15.668], [5.352, 0.041, 17.833], [9.374, 9.182, 18.713], [10.466, 9.023, 17.823], [8.426, 2.264, 15.094], [7.865, 6.836, 14.315], [6.428, 5.199, 10.893]]}, "structure_after_r2SCAN": {"cell_angstrom": [10.5, 10.5, 30.0], "elements": "O Si Si O Si Si O O O O O O O O Si Si O Si O O Si O Si O O O O O O O O O Si Si Si Si O Si O O O O O O O O O Si Si Si O O Si O Si Si Si O O Si O Si O O O O O O O O Si O O O O Hf O Hf Hf O O Hf O O Hf O O O O O O O O O Hf O O O O Hf Hf O Hf Hf Hf O O Hf O Hf O O Hf Hf Hf O Hf O Hf Hf O Hf O O O O O O O O O O O O Hf O O Hf O O Hf Hf O O O O O O B Mo O Mo O O B O Mo O O O O O O O B O B O Mo O", "tags": "00111101010010011110101010000111100000111001111110000100010111100000100121211221211121122222111212121221122221222221121211111112212111122221121211111111111111111111111111", "positions_angstrom": [[3.792, 8.636, 7.841], [7.759, 6.128, 6.108], [9.841, 1.167, 9.632], [5.509, 9.259, 12.467], [0.048, 8.709, 9.111], [2.111, 9.43, 11.193], [2.529, 9.743, 5.912], [3.997, 5.237, 10.028], [0.84, 8.974, 7.716], [9.619, 7.408, 9.063], [9.82, 1.981, 8.244], [0.315, 0.647, 6.224], [1.076, 8.54, 10.346], [5.934, 2.507, 5.818], [5.158, 8.145, 8.583], [5.729, 0.26, 11.886], [6.483, 7.418, 14.974], [3.185, 1.122, 9.25], [4.42, 1.183, 12.158], [5.305, 6.587, 8.2], [0.977, 1.44, 12.159], [7.894, 6.068, 7.719], [4.887, 5.215, 11.376], [7.062, 10.428, 5.772], [6.347, 2.589, 10.268], [6.581, 5.103, 5.66], [7.075, 1.338, 7.97], [5.059, 8.904, 5.535], [7.426, 7.683, 5.699], [5.038, 8.164, 10.175], [3.071, 8.414, 11.975], [6.08, 0.098, 10.285], [7.917, 5.051, 11.398], [0.003, 4.905, 6.247], [1.467, 10.311, 6.997], [2.9, 5.617, 6.041], [6.392, 8.9, 7.84], [5.436, 4.038, 6.126], [4.428, 3.868, 12.145], [4.796, 6.573, 12.279], [8.585, 1.5, 10.533], [0.161, 3.307, 6.094], [8.515, 2.015, 5.921], [8.04, 3.588, 12.059], [1.387, 10.376, 12.286], [0.586, 1.61, 10.579], [3.154, 2.446, 10.196], [7.494, 2.233, 11.41], [6.075, 1.349, 9.228], [7.073, 1.446, 6.352], [10.377, 5.223, 7.846], [4.625, 1.343, 8.55], [3.629, 8.592, 6.206], [8.877, 5.136, 10.101], [6.535, 8.962, 6.201], [9.963, 1.967, 6.624], [4.356, 5.309, 8.465], [2.185, 2.444, 12.554], [9.2, 5.596, 5.526], [3.593, 2.525, 11.767], [3.041, 10.316, 10.198], [4.622, 8.094, 11.736], [9.728, 10.081, 9.363], [1.372, 5.433, 5.573], [4.016, 4.548, 5.454], [2.956, 5.472, 7.667], [5.168, 4.098, 7.741], [2.117, 0.875, 8.071], [10.28, 1.792, 13.182], [3.246, 7.139, 5.634], [9.157, 5.873, 8.699], [6.943, 1.161, 12.501], [4.195, 8.434, 24.09], [6.582, 5.222, 18.348], [0.697, 11.248, 24.045], [5.794, 0.962, 19.985], [1.108, 5.403, 16.551], [0.697, 4.628, 22.555], [4.197, 9.88, 22.568], [0.365, 7.53, 20.219], [5.949, 6.043, 22.073], [2.106, 6.568, 19.988], [7.68, 7.45, 19.946], [6.038, 10.41, 17.973], [4.196, 4.627, 22.557], [7.51, 2.074, 19.91], [2.548, 3.309, 16.963], [5.949, 11.293, 22.083], [0.696, 5.993, 24.03], [7.694, 11.247, 24.044], [7.699, 5.994, 24.03], [2.447, 6.042, 22.074], [7.746, 4.866, 20.487], [5.32, 2.079, 18.132], [2.552, 11.254, 19.984], [7.694, 3.19, 24.086], [3.01, 4.92, 14.569], [7.694, 8.434, 24.088], [4.275, 10.067, 20.47], [5.946, 7.29, 23.66], [7.485, 8.882, 18.565], [4.194, 3.188, 24.088], [0.697, 9.881, 22.57], [0.78, 3.877, 18.213], [8.006, 3.68, 18.754], [2.447, 3.513, 22.273], [9.447, 8.767, 22.278], [7.696, 9.881, 22.569], [9.445, 11.293, 22.088], [5.901, 6.252, 19.958], [5.946, 8.766, 22.277], [2.446, 11.294, 22.086], [9.446, 7.288, 23.66], [9.445, 2.046, 23.669], [2.446, 7.289, 23.66], [0.676, 10.552, 20.417], [9.437, 6.25, 20.03], [0.696, 3.19, 24.085], [9.35, 11.367, 19.952], [5.946, 2.042, 23.667], [3.892, 6.794, 16.52], [5.878, 6.026, 16.635], [0.927, 10.754, 17.468], [2.029, 2.514, 19.207], [0.639, 4.933, 20.387], [1.58, 1.138, 15.138], [4.186, 2.106, 20.311], [9.445, 3.514, 22.274], [4.2, 11.246, 24.042], [9.394, 7.144, 15.221], [4.197, 5.993, 24.03], [2.057, 7.779, 18.375], [5.876, 7.682, 18.003], [9.823, 2.556, 19.044], [3.784, 8.338, 17.989], [9.447, 6.042, 22.072], [5.944, 3.514, 22.274], [7.695, 4.629, 22.556], [2.447, 8.768, 22.278], [4.534, 4.74, 20.315], [3.847, 3.517, 18.793], [2.446, 2.044, 23.668], [7.614, 10.088, 20.308], [0.696, 8.434, 24.089], [10.428, 8.825, 16.542], [8.237, 6.119, 12.584], [3.223, 10.391, 18.219], [4.123, 7.309, 19.794], [9.472, 7.879, 16.415], [9.939, 2.031, 15.037], [4.45, 11.363, 16.27], [2.574, 10.858, 16.354], [9.5, 5.042, 18.378], [8.182, 8.762, 13.389], [7.753, 3.808, 15.689], [7.179, 5.009, 15.408], [2.823, 5.096, 16.232], [4.618, 4.513, 17.004], [8.497, 7.682, 17.322], [0.041, 2.895, 16.443], [7.657, 3.166, 16.872], [2.48, 5.098, 18.666], [2.78, 9.243, 15.874], [9.209, 11.128, 15.591], [5.282, 0.951, 17.367], [9.29, 10.071, 18.281], [10.391, 9.885, 17.419], [8.548, 3.194, 14.709], [7.979, 7.245, 14.056], [6.42, 5.258, 10.882]]}, "run_times": ["melt and quench of 2 cells with the learned potential PET-MAD, 64 runs (170 atoms): 2,168 to 5,358 s each on 4 vCPUs (AMD EPYC, Intel Xeon).", "r²SCAN relaxation, 128 runs (170 atoms): 112 to 1,341 s each on 16 vCPUs (AMD EPYC, Intel Xeon).", "HSE06 single point, 4 runs (170 atoms): 652 to 922 s each on 16 vCPUs (AMD EPYC, Intel Xeon)."]}